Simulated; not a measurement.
{"formula": "La3Au2", "space_group": "P4/mbm", "property": "plasma frequency and Fermi velocity", "method": {"name": "r²SCAN", "program": "The DFT code and BoltzTraP2 26.3.1", "known_error": "In our tests on 28 metals, its plasma frequencies missed the measured ones by 13% in the median and were mostly too high, most of all in the magnets Fe and FeSn, at 1.7 and 2.6 times the measured."}, "notes": ["BoltzTraP2 interpolated the bands from 1188 irreducible k-points. The sums over the Fermi surface are at 300 K, without spin–orbit coupling. The plasma frequency is Drude's, unscreened. All electrons are taken to have one mean free path λ, which isn't calculated. Correlations that make electrons heavier are left out."], "values": {"plasma_frequency_eV": 2.76, "rms_fermi_velocity_1e5_m_per_s": 2.84, "resistivity_times_mean_free_path_1e-16_ohm_m2": 19.6, "lowest_plasma_frequency_eV": 2.71, "highest_plasma_frequency_eV": 2.86, "resistivity_times_mean_free_path_along_best_axis_1e-16_ohm_m2": 18.7, "resistivity_times_mean_free_path_along_worst_axis_1e-16_ohm_m2": 20.0}, "structure": {"cell": {"a": 8.526, "c": 4.024}, "sites": [["La", "2a", 0, 0, 0], ["La", "4h", 0.1638, 0.6638, 0.5], ["Au", "4g", 0.3723, 0.8723, 0]], "relaxed_in": "r²SCAN", "starting_structure": "a calculated one from the Alexandria database"}, "ground_state": {"method": "r²SCAN", "program": "dft", "energy_above_hull_meV_per_atom": 36, "magnetic_order": "none"}, "notes_on_the_results": {"notes": ["The plasma frequency is 2.71 eV in the ab plane and 2.86 along c, with a root mean square of 2.76. On their own k-mesh, these sums have 1.06 states per eV and atom at the Fermi level.", "The resistivity times λ is 20.0 × 10⁻¹⁶ Ω m² in the ab plane and 18.7 along c, with a harmonic mean of 19.6."]}, "run_times": {"this_property": ["r²SCAN single point with band energies (10 atoms, 160 k-points, bands at 40 k-points): 26 s on 4 vCPUs (AMD EPYC).", "r²SCAN single point with band energies, 8 runs (10 atoms, 160 k-points): from 14 s (bands at 195 k-points) to 1.8 min (bands at 1,188 k-points) on 16 vCPUs, summing to 4.4 min.", "BoltzTraP2, band interpolation and Boltzmann transport, 5 runs (10 atoms): from 4 s (10 bands, 40 irreducible k-points) to 12 s (11 bands, 1,188 irreducible k-points) on 4 vCPUs, summing to 31 s.", "Together these used 74 vCPU-minutes."]}}